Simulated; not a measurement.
{"formula": "ErPt3", "space_group": "Pm-3m", "property": "relaxed structure and ground state", "method": {"name": "r²SCAN+D3", "program": "our DFT code", "in_general": "The crystal is relaxed with density functional theory in our DFT code, a plane-wave PAW code, using r²SCAN+D3, with spin. That is r²SCAN, a meta-GGA functional, with the D3(BJ) correction for dispersion forces. DFT starts from a learned potential's guess (PET-MAD or PET-OMat) where that lies near the starting structure, and from the starting structure too where the guess goes far. A few collinear magnetic orders are tried wherever a moment survives, and the relaxation keeps the starting symmetry unless such an order lowers it. All this is at 0 K, for perfectly ordered crystals, without zero-point energy, spin–orbit coupling or a Hubbard U. D3 adds an attraction between pairs of atoms, whose strength goes by their elements and their numbers of neighbours. It is used with Becke–Johnson damping and without its three-body term. D4 has one, but its pair terms differ too, since they depend on charges and have other fitted numbers. In the binding between layers, chains or molecules, that difference outweighed the triples in about half of 38 crystals that we compared. For some elements the pairs' strength can change abruptly with the number of neighbours, which put steps of up to 75 meV per atom in the energies of their measured crystals as we scaled the cells. Such steps turned up with Cr, Mn, Fe, Co, Ni, Ge, Mo, Tc, Ru, Pd, In, Sn, W, Re, Tl and Pb, though seldom with some of them.", "caveats": ["Holding 4f in the core leaves false steps in formation energy. Beyond La's own error against measurement, our sesquioxides in plain r²SCAN are bound too weakly by 0.4 eV for each Pr, 0.25 for Nd and 0.1 for Sm, and too strongly by up to 0.1 for Tb to Er and 0.2 for Tm.", "The steps are smaller in alloys. The energy above competing phases mostly cancels these steps. A frozen 4f shell overstates the lanthanides' contraction. In our r²SCAN tests against measured cells, insulators' volumes were typically 2% too large with Pr or Nd and 1 to 2% too small with Dy to Tm, against 0.5% too large with Y, La or Lu.", "Our PAW files hold the 4f electrons of Er in the core, as those of a trivalent ion, so its 4f moments and levels are left out unless a method treats that shell by name."]}, "notes": ["Er is calculated as trivalent, with its 4f electrons held in the core, so their moment and levels are left out. Its PAW file is pslibrary's, regenerated by Quantum ESPRESSO 7.5's atomic code with an added f projector that was set by agreement with VASP.", "Holding 4f in the core leaves false steps in formation energy. Beyond La's own error against measurement, our sesquioxides in plain r²SCAN are bound too weakly by 0.4 eV for each Pr, 0.25 for Nd and 0.1 for Sm, and too strongly by up to 0.1 for Tb to Er and 0.2 for Tm. Gd's and Lu's, with 4f in the valence, are 0.15 and 0.2 too weak on that scale. The steps are smaller in alloys. The energy above competing phases mostly cancels these steps. A frozen 4f shell overstates the lanthanides' contraction. In our r²SCAN tests against measured cells, insulators' volumes were typically 2% too large with Pr or Nd and 1 to 2% too small with Dy to Tm, against 0.5% too large with Y, La or Lu."], "values": {"volume_Å3_per_atom": 16.55, "density_g_per_cm3": 18.88, "formation_energy_eV_per_atom": -1.158, "band_gap_eV": 0.0, "magnetic_order_without_4f_moments": "none"}, "structure": {"cell": {"a": 4.045}, "sites": [["Er", "1a", 0, 0, 0], ["Pt", "3c", 0, 0.5, 0.5]], "relaxed_in": "r²SCAN+D3", "starting_structure": "a measured one from the Crystallography Open Database", "before_relaxation": {"space_group": "Pm-3m", "cell": {"a": 4.052}, "sites": [["Er", "1a", 0, 0, 0], ["Pt", "3c", 0, 0.5, 0.5]]}}, "measured": ["Measured at an unlisted temperature: a = 4.052 Å (Erdmann and Keller, Journal of Solid State Chemistry 7, 40, 1973; COD 1524324). The relaxed volume is 0.5% smaller."], "notes_on_the_results": {"notes": ["Relaxed ErPt₃: space group Pm-3m, 4 atoms in the primitive cell, 16.55 Å³ per atom, 18.88 g/cm³", "Neighbours: Er has 12 Pt at 2.86 Å [cuboctahedron]. Pt has 4 Er at 2.86 Å and 8 Pt at 2.86 Å [cuboctahedron].", "Formation energy: −1.158 eV per atom, from hcp Er (space group P6_3/mmc, with weak ferromagnetic 5d moments in r²SCAN+D3) and fcc Pt (space group Fm-3m).", "Magnetism: no moments. No lower state came from starting with parallel spins. Er's 4f moment is left out, since its 4f electrons are held in the core.", "Band gap (r²SCAN+D3): none, so it is a metal. The density of states at the Fermi level, averaged over about 0.1 eV, is 0.71 per eV per atom."]}, "run_times": {"this_calculation": ["The learned potential PET-OMat, first guess at the structure, which DFT may not use (4 atoms): 12 s on 4 vCPUs (Intel Xeon).", "Our DFT code, r²SCAN+D3 single point, 4 runs (4 atoms): from 3 s (128 k-points, spin-polarised) to 3 s (500 k-points, spin-polarised, light settings) on 4 vCPUs (AMD EPYC), summing to 12 s.", "Our DFT code, r²SCAN+D3 relaxation, 2 runs (4 atoms): 4 s (9×9×9 k-mesh, 4 steps) and 9 s (3,456 k-points, 5 steps) on 4 vCPUs (AMD EPYC).", "Our DFT code, r²SCAN+D3 single point with band energies (4 atoms, 686 k-points, bands at 140 k-points): 4 s on 4 vCPUs (AMD EPYC).", "s-dftd3, D3 dispersion energies at several volumes (4 atoms): 1 s on 4 vCPUs (Intel Xeon).", "Together these used 2.8 vCPU-minutes."]}}